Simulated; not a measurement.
{"material": "amorphous Zr₆₇Ti₃₃ oxide", "nominal_atomic_percent": {"O": 66.67, "Ti": 11.0, "Zr": 22.33}, "how_its_cells_were_made": "The learned potential PET-MAD-S 1.6 cooled 6 melts of about 100 atoms (starting temperature 3500 to 4000 K) at 77 to 87 K/ps, with its pressure corrected to DFT's, to 45% of their starting temperature, and then to 300 K in a few ps. VASP, in r²SCAN+rVV10 without spin, then relaxed each glass's atoms and volume at 0 K. Springs kept the hot anions from pairing. So fast a quench leaves more disorder than a real glass has, and the composition may really crystallise or unmix.", "cell": "Number 1 of 6. One cell's values scatter about the glass's.", "atoms_in_the_cell": {"O": 66, "Ti": 11, "Zr": 22}, "structure": {"method": "A learned potential's quench, last relaxed in r²SCAN+rVV10 by our DFT code.", "cubic_cell_side_angstrom": 10.666, "positions_angstrom": {"O": [[8.29, 2.64, 8.69], [5.77, 5.55, 8.72], [3.42, 8.57, 7.48], [7.27, 6.66, 0.33], [8.86, 0.9, 3.55], [0.58, 1.96, 7.67], [5.94, 7.63, 3.1], [9.69, 5.87, 4.65], [6.01, 7.61, 6.84], [5.68, 3.24, 7.84], [8.76, 8.68, 1.82], [7.81, 1.09, 6.37], [9.47, 8.63, 4.52], [4.12, 5.7, 3.81], [7.52, 9.87, 9.4], [0.88, 2.9, 0.1], [1.53, 1.76, 4.88], [5.44, 9.08, 1.16], [4.29, 2.65, 5.29], [0.88, 7.59, 2.97], [4.15, 8.32, 4.89], [1.5, 8.84, 5.31], [9.32, 8.09, 9.39], [2.82, 0.3, 7.15], [8.47, 8.99, 6.83], [7.63, 2.88, 1.61], [2.45, 7.78, 9.77], [10.55, 6.7, 0.84], [7.35, 0.22, 0.99], [5.59, 8.21, 9.36], [5.41, 0.19, 6.52], [0.67, 9.64, 0.28], [10.28, 3.28, 2.8], [10.27, 4.3, 7.88], [4.93, 0.9, 2.58], [1.01, 5.25, 9.85], [4.21, 3.4, 0.41], [2.96, 3.46, 3.22], [8.17, 6.03, 8.21], [2.8, 1.19, 1.21], [3.53, 10.59, 4.45], [5.95, 5.2, 1.87], [1.78, 6.03, 4.98], [3.08, 8.42, 2.51], [4.07, 6.57, 0.85], [4.31, 5.71, 6.39], [1.95, 5.39, 1.68], [6.89, 2.7, 4.25], [10.16, 0.49, 5.7], [9.16, 4.62, 10.52], [7.74, 3.77, 6.51], [0.13, 6.79, 7.33], [6.62, 10.18, 3.98], [0.89, 0.91, 2.58], [7.05, 5.57, 4.63], [9.66, 0.97, 0.07], [8.76, 5.35, 2.33], [3.4, 2.61, 8.86], [5.7, 1.3, 10.13], [6.68, 3.86, 10.13], [4.03, 10.28, 9.78], [0.6, 9.82, 7.69], [1.9, 0.83, 9.67], [1.92, 4.1, 6.7], [9.93, 3.28, 5.28], [3.31, 5.11, 8.89]], "Ti": [[5.85, 9.99, 10.28], [3.72, 1.45, 10.3], [7.28, 4.36, 8.23], [10.51, 1.77, 3.82], [7.5, 4.91, 0.89], [5.77, 7.16, 1.3], [0.88, 0.93, 0.55], [4.71, 3.99, 9.32], [2.29, 7.68, 4.22], [1.2, 0.77, 6.48], [3.99, 9.89, 6.18]], "Zr": [[4.79, 9.45, 3.13], [1.56, 3.67, 8.75], [8.28, 10.2, 5.1], [2.94, 1.47, 3.28], [4.28, 6.87, 8.25], [10.45, 8.52, 6.42], [5.54, 6.71, 5.04], [9.6, 7.27, 2.9], [6.03, 2.18, 6.15], [9.97, 6.15, 9.3], [7.68, 1.93, 10.48], [3.29, 4.39, 5.22], [1.94, 7.36, 1.03], [0.14, 4.48, 1.14], [6.91, 1.28, 2.76], [2.23, 9.59, 8.94], [8.37, 4.27, 4.12], [0.23, 5.13, 6.08], [7.39, 8.02, 8.3], [9.18, 9.58, 0.16], [9.3, 2.32, 7.0], [3.9, 4.75, 1.93]]}}, "density": {"method": "The volume that VASP's r²SCAN+rVV10 gave after the learned potential's quench.", "known_error": "It was 4% from the measured density (root mean square) in 45 oxide glasses and dense films.", "g_per_cm3": 4.91}, "thermal_conductivity": {"method": "Calculated by the harmonic theory of Allen and Feldman, in r²SCAN+rVV10 without spin, by our plane-wave PAW DFT code. That relaxed the cell's atoms again at its volume, to 0.003 eV/Å, and found its force constants by perturbation theory, at 500 eV and Γ. They were interpolated to 4×4×4 wavevectors, with the long-ranged forces of the Born charges. A mode's diffusivity sums its couplings to the others by the heat flux, and we gave that sum's delta function a Gaussian's standard deviation of 1.2 meV, which is four spacings of the lower half of the modes. The modes have Bose–Einstein statistics, and the structure is frozen at every temperature. Anharmonicity, the long free paths of sound waves, any electrons' heat and a film's interfaces are left out.", "known_error": "It usually reads low, and it failed its check on films. For about 55 bulk oxide glasses at room temperature, it gave a median 0.8 of the measured value, and 0.65 to 1.1 for eight in ten. About a quarter of those were measured as diffusivities, which we multiplied by our own heat capacities. For 19 oxide and nitride films the median was 0.8 too, but that range was 0.5 to 1.6, and it predicted the changes between one laboratory's films no better than assuming none. In–Zn and In–Ga–Zn oxides read 0.45 to 0.75, and no oxide of Hf or Zr could be checked. Other temperatures are nearly unchecked, and the cold values can be much lower still, as Si₃N₄'s was at 100 K.", "at_300_k_w_per_m_k": 1.09, "along_x_y_and_z_at_300_k_w_per_m_k": [1.16, 1.07, 1.05], "by_temperature_w_per_m_k": {"100 K": 0.497, "150 K": 0.724, "200 K": 0.89, "250 K": 1.01, "300 K": 1.09, "400 K": 1.2, "500 K": 1.26, "600 K": 1.29}}, "dielectric_response": {"method": "Perturbation theory in r²SCAN+rVV10 by our DFT code, on a shifted 2×2×2 mesh, with the ions' part from the harmonic modes at Γ. One soft mode can dominate that part in a cell.", "known_error": "These weren't themselves checked against measurements. In 356 oxide cells both constants were a median 2% above those of a method in VASP, whose static constant erred by about 25% against measured oxides. That one was 1.6 to 1.8 times too high for five of nine films with much La or Zr, and only 0.4 to 0.6 of the four highest measured constants, those of Nb₂O₅, SrTa₂O₆, LaLuO₃ and a bismuth borate.", "electronic_dielectric_constant": 4.9, "static_dielectric_constant": 23.2, "mean_born_charges_e": {"O": -2.59, "Ti": 4.91, "Zr": 5.32}}, "run_times": ["r²SCAN+rVV10 relaxation, perturbation theory with a field and Allen–Feldman sums in our DFT code (99 atoms): 587 s on 16 vCPUs (AMD EPYC)."]}